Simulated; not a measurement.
{"formula": "Rb2ScPuS4", "space_group": "P2/m", "property": "relaxed structure and formation energy", "method": {"name": "r²SCAN+rVV10", "program": "dft", "known_error": "On compounds of Pa to Cm in our tests, with or without rVV10, it missed over 50 measured formation enthalpies by 0.07 to 0.08 eV per atom and 147 volumes by 2.2% on average."}, "notes": ["A learned potential took the relaxation's first steps, and DFT finished it. No distortion of lower symmetry was looked for, except any that an order of spins or orbitals brings, so the crystal may be unstable against one.", "The values with spin–orbit coupling rest on a further run, with no atom moved and the spins started along c. All the others leave it out. With Pa to Cm we haven't tested the coupling's effect on the formation energy against measurement, and it can differ much between functionals and between programs.", "The hull is built from a list of measured and predicted phases of these elements, in the same method. Most of those were relaxed by a learned potential and then loosely by DFT, which in a few left the potential's cell as it was.", "In our tests the cohesive energies of 22 transition metals missed by 0.4 eV per atom on average, and a compound carries its elements' errors in proportion.", "In our tests the cohesive energies of Th to Cm missed by up to 1 eV per atom.", "The density takes Pu's mass number as 244.", "A label such as Rb1 counts that element's sites, in the structure's order.", "The formation energy is relative to bcc Rb, hcp Sc (ferromagnetic in r²SCAN+rVV10, unlike the real metal; the moments lower that metal by about 40 meV per Sc atom), distorted δ-Pu (not its usual form, antiferromagnetic in r²SCAN+rVV10, unlike the real metal) and orthorhombic S₈.", "Our list of phases has no other structure of this formula, so none was compared.", "A partly filled 5f shell has several states in r²SCAN, and a calculation can end in one that is up to 0.1 eV per atom above the lowest, with another gap and another ranking of the magnetic orders.", "The moments on plutonium are the spins alone, without the orbital moment, which opposes the spin and is usually as large or larger. The real moments on plutonium, and their order, may be quite different, or they may vanish. With five 5f electrons plutonium's real moment is about 1 μB at most, and with six it is zero, so a larger spin here doesn't mean a larger real moment.", "Plutonium has no stable isotope, so this crystal is radioactive.", "Its gap is called direct or indirect in the zone of the magnetic cell, which is 4 times as large as the crystal's primitive cell and folds its bands. r²SCAN puts the filled 5f levels of plutonium too high and the empty ones too low, so the real gap may be much wider than r²SCAN's.", "With spin–orbit coupling a gap in r²SCAN+rVV10 is usually too narrow, so it needn't be nearer the real one than the gap without.", "r²SCAN+rVV10 can choose the wrong magnetic order, or give one to a crystal that really has none."], "caution": "Some of these results are doubtful; see the notes after them.", "structure": {"cell": {"a": 6.959, "b": 3.984, "c": 7.9, "beta": 106.76}, "sites": [["Rb", "1a", 0, 0, 0], ["Rb", "1e", 0.5, 0.5, 0], ["Sc", "1f", 0, 0.5, 0.5], ["Pu", "1g", 0.5, 0, 0.5], ["S", "2m", 0.2141, 0, 0.6864], ["S", "2n", 0.2511, 0.5, 0.3077]], "relaxed_in": "r²SCAN+rVV10", "before_relaxation": {"source": "a calculated one from the Alexandria database", "space_group": "P2/m", "cell": {"a": 6.95, "b": 4.019, "c": 7.97, "beta": 106.88}, "sites": [["Rb", "1a", 0, 0, 0], ["Rb", "1e", 0.5, 0.5, 0], ["Sc", "1f", 0, 0.5, 0.5], ["Pu", "1g", 0.5, 0, 0.5], ["S", "2m", 0.2156, 0, 0.685], ["S", "2n", 0.2575, 0.5, 0.3122]]}}, "values": {"formation_energy_eV_per_atom": -1.969, "energy_above_hull_meV_per_atom": 19, "cohesive_energy_eV_per_atom": 4.7, "band_gap_eV": 0.87, "gap_is_direct": false, "least_direct_gap_eV": 0.93, "density_g_per_cm3": 4.66, "volume_Å3_per_atom": 26.21, "magnetic_order": "antiferromagnetic", "kind_of_order_is_decided_in_this_method": true, "net_moment_μB_per_formula_unit": 0.0, "formation_energy_with_spin_orbit_eV_per_atom": -1.961, "band_gap_with_spin_orbit_eV": 0.72, "dimensions_of_bonding": 3, "is_polar": false, "nearest_neighbours_Å": {"Sc–S": 2.63, "Pu–S": 2.79, "Rb–S": 3.24}, "neighbours": {"Rb1": "6 S at 3.24 Å", "Rb2": "6 S (4 at 3.35 and 2 at 3.37 Å) [RbS₆ octahedron, angles 73 to 107°]", "Sc": "6 S (2 at 2.63 and 4 at 2.66 Å) [ScS₆ octahedron, angles 83 to 97°]", "Pu": "6 S (4 at 2.79 and 2 at 2.80 Å) [PuS₆ octahedron, angles 82 to 98°]", "S1": "2 Sc at 2.66 Å, 1 Pu at 2.80 Å and 3 Rb (1 at 3.24 and 2 at 3.35 Å)", "S2": "1 Sc at 2.63 Å, 2 Pu at 2.79 Å and 3 Rb (2 at 3.24 and 1 at 3.37 Å)"}, "shortest_distances_of_other_pairs_Å": {"Rb–Rb": 3.98, "Sc–Sc": 3.98, "Pu–Pu": 3.98}, "lowest_mixture_of_other_formulas": [{"formula": "RbPuS2", "space_group": "R-3m", "share_of_atoms": 0.5, "formation_energy_eV_per_atom": -1.953, "structure_is_by_analogy": true}, {"formula": "RbScS2", "space_group": "R-3m", "share_of_atoms": 0.5, "formation_energy_eV_per_atom": -2.024}], "energy_above_that_mixture_meV_per_atom": 19}, "notes_on_the_results": {"notes": ["Through its 6 S, Sc shares edges with 2 Sc and 4 Pu. Through its 6 S, Pu shares edges with 4 Sc and 2 Pu. That count leaves out Rb.", "Its band edges weren't searched for again with spin–orbit coupling, so its gap with that may be too wide."]}, "run_times": {"relaxation_and_ground_state": ["The learned potential PET-OMat, first guess at the structure, which DFT may not use (8 atoms): 7 s on 4 vCPUs (AMD EPYC).", "r²SCAN+rVV10 single point, 5 runs (8 atoms, spin-polarised): from 45 s (100 k-points, light settings) to 80 s (96 k-points, light settings) on 4 vCPUs, summing to 5.2 min.", "r²SCAN+rVV10 single point, 18 runs (spin-polarised): from 13 s (8 atoms, 120 k-points, light settings) to 78 s (32 atoms, 30 k-points, light settings) on 16 vCPUs, summing to 12 min.", "r²SCAN+rVV10 relaxation, 3 runs (spin-polarised): from 84 s (8 atoms, 96 k-points, 6 steps) to 3.8 min (16 atoms, 48 k-points, 5 steps) on 16 vCPUs, summing to 8.0 min.", "r²SCAN+rVV10 single point with band energies, 3 runs (32 atoms, spin-polarised): from 61 s (50 k-points, bands at 14 k-points) to 2.6 min (50 k-points, bands at 79 k-points) on 16 vCPUs, summing to 5.7 min.", "r²SCAN+rVV10+SOC single point with band energies (32 atoms, 16 k-points, bands at 11 k-points): 16 min on 16 vCPUs (Intel Xeon).", "Together these used 11 vCPU-hours."]}}